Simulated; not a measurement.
{"formula": "ScNi6Al6", "space_group": "Immm", "property": "plasma frequency and Fermi velocity", "method": {"name": "r²SCAN", "program": "The DFT code and BoltzTraP2 26.3.1", "known_error": "In our tests on 28 metals, its plasma frequencies missed the measured ones by 13% in the median and were mostly too high, most of all in the magnets Fe and FeSn, at 1.7 and 2.6 times the measured."}, "notes": ["BoltzTraP2 interpolated the bands from 4508 irreducible k-points. The sums over the Fermi surface are at 300 K, without spin–orbit coupling. The plasma frequency is Drude's, unscreened. All electrons are taken to have one mean free path λ, which isn't calculated. Correlations that make electrons heavier are left out.", "These are the figures of the magnetic order that is given, and can change much with that order."], "caution": "The crystal's structure or ground state is in some doubt; see the notes after the results.", "values": {"plasma_frequency_eV": 3.49, "rms_fermi_velocity_1e5_m_per_s": 3.35, "resistivity_times_mean_free_path_1e-16_ohm_m2": 15.7, "lowest_plasma_frequency_eV": 2.5, "highest_plasma_frequency_eV": 4.82, "resistivity_times_mean_free_path_along_best_axis_1e-16_ohm_m2": 9.4, "resistivity_times_mean_free_path_along_worst_axis_1e-16_ohm_m2": 25.4, "spin_polarisation_of_current_percent": 7}, "structure": {"cell": {"a": 4.867, "b": 8.175, "c": 8.463}, "sites": [["Sc", "2a", 0, 0, 0], ["Ni", "4h", 0, 0.2659, 0.5], ["Ni", "8k", 0.25, 0.25, 0.25], ["Al", "4g", 0, 0.3366, 0], ["Al", "4i", 0, 0, 0.3446], ["Al", "4j", 0.5, 0, 0.1869]], "relaxed_in": "r²SCAN", "starting_structure": "a calculated one from the Alexandria database"}, "ground_state": {"method": "r²SCAN", "program": "dft", "energy_above_hull_meV_per_atom": 61, "magnetic_order": "ferromagnetic", "kind_of_order_is_decided_in_this_method": false}, "notes_on_the_results": {"notes": ["The plasma frequency is 4.82 eV along b, 2.65 along c and 2.50 along a, with a root mean square of 3.49.", "The resistivity times λ is 9.40 × 10⁻¹⁶ Ω m² along b, 22.2 along c and 25.4 along a, with a harmonic mean of 15.7.", "The mean plasma frequency is 2.56 eV for the majority spin and 2.37 eV for the minority spin, which add in squares. In these sums the two spins have 0.32 and 0.21 states per eV and atom, with root-mean-square velocities of 3.16 and 3.62 × 10⁵ m/s. With one relaxation time, the current's spin polarisation is 7%, in favour of the majority spin.", "The remaining notes are on the crystal's structure and ground state.", "The magnetic order is undecided, since the lowest states are too close to rank with confidence. DFT often gives a metal weak moments that the real one lacks, so this one's may not be real."]}, "run_times": {"this_property": ["r²SCAN single point with band energies, 19 runs (13 atoms, 540 k-points, spin-polarised): from 19 s (bands at 89 k-points) to 48 s (bands at 320 k-points) on 16 vCPUs (AMD EPYC), summing to 11 min.", "BoltzTraP2, band interpolation and Boltzmann transport, 4 runs (13 atoms): from 6 s (10 bands, 89 irreducible k-points) to 18 s (11 bands, 1,408 irreducible k-points) on 4 vCPUs (AMD EPYC), summing to 40 s.", "BoltzTraP2, band interpolation and Boltzmann transport (13 atoms, 11 bands, 4,508 irreducible k-points): 86 s on 32 vCPUs (AMD EPYC).", "Together these used 3.6 vCPU-hours."]}}